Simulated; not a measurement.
{"formula": "Nd2OSeF2", "space_group": "P6_3/m", "property": "Bader charges", "method": {"name": "r²SCAN, with Bader's analysis of the density", "program": "our DFT code", "known_error": "In our tests on ten compounds of lanthanides with 4f in the core, our DFT code's charge on the lanthanide was 0.03 to 0.08 e higher than VASP's, and no other element's differed by more."}, "notes": ["Sites are numbered by element in the order of the structure's list, and are given only where an element's atoms differ by 0.05 e or more.", "A Bader charge is not an oxidation state: in a salt it's usually smaller, and in an alloy it also counts how the atoms share the space.", "Our own script averages the atoms' charges, and gives any maximum of the density on a bond between two like atoms of a non-metal or metalloid to those atoms.", "The remaining notes are on the crystal's structure and ground state.", "Nd is calculated as trivalent, with its 4f electrons held in the core, so their moment and levels are left out. Its PAW file is pslibrary's, regenerated with an added f projector that was set by agreement with VASP.", "The gap in r²SCAN is usually too narrow, but the 4f levels that are left out, above all Pr's and Tb's, can really lie inside a wide gap, and make the real one narrower still."], "values": {"mean_charges_e": {"Nd": 2.19, "O": -1.39, "Se": -1.33, "F": -0.83}, "charges_of_unlike_sites_e": {"Nd1": 2.28, "Nd2": 2.1}, "mean_basin_volumes_Å3": {"Nd": 16.9, "O": 12.9, "Se": 31.8, "F": 13.3}}, "structure": {"cell": {"a": 13.825, "c": 3.89}, "sites": [["Nd", "6h", 0.0552, 0.289, 0.25], ["Nd", "6h", 0.1191, 0.6038, 0.25], ["O", "6h", 0.4272, 0.0149, 0.25], ["Se", "6h", 0.4861, 0.2813, 0.25], ["F", "6h", 0.0672, 0.7522, 0.25], ["F", "6h", 0.2097, 0.108, 0.25]], "relaxed_in": "r²SCAN", "starting_structure": "a calculated one from the Materials Project"}, "ground_state": {"method": "r²SCAN", "program": "our DFT code", "energy_above_hull_meV_per_atom": 0, "magnetic_order_without_4f_moments": "none"}, "notes_on_the_results": {"notes": ["The basins leave out 2% of the cell, where the density is under 0.001 electrons per bohr³."]}, "run_times": {"this_property": ["Our DFT code, r²SCAN single point with Bader charges (36 atoms, 90 k-points): 33 s on 16 vCPUs (AMD EPYC)."]}}